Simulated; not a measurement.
{"formula": "La4SnGeN", "space_group": "Cmcm", "property": "a calculation that gave no result", "of": {"calculation": "the spins' linear response", "settings": {"transition": "Curie", "functional": "r2SCAN"}}, "method": {"name": "the spins' linear response, for the crystal as relaxed in r²SCAN", "program": "dft"}, "caution": "The crystal's structure or ground state is in some doubt; see the notes after the results.", "structure": {"cell": {"a": 6.922, "b": 17.011, "c": 6.948}, "sites": [["La", "4c", 0, 0.0661, 0.25], ["La", "4c", 0, 0.4157, 0.25], ["La", "8d", 0.25, 0.25, 0], ["Sn", "4c", 0, 0.6096, 0.25], ["Ge", "4c", 0, 0.8855, 0.25], ["N", "4c", 0, 0.2722, 0.25]], "relaxed_in": "r²SCAN", "starting_structure": "a calculated one from the Alexandria database"}, "ground_state": {"method": "r²SCAN", "program": "dft", "energy_above_hull_meV_per_atom": 66, "magnetic_order": "ferromagnetic", "kind_of_order_is_decided_in_this_method": false}, "notes_on_the_results": {"notes": ["The calculation in r²SCAN gave no ordering temperature. In this calculation the moments die, so there is nothing to couple.", "The remaining notes are on the crystal's structure and ground state.", "The magnetic order is undecided, since a rougher run with opposed spins, which are slight within the atomic spheres, ended near or below parallel spins and wasn't followed up. DFT often gives a metal weak moments that the real one lacks, so this one's may not be real."]}, "run_times": {"this_calculation": ["r²SCAN single point (14 atoms, 36 k-points, spin-polarised, light settings): 13 s on 4 vCPUs (AMD EPYC)."]}}